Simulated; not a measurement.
{"material": "A free film of antipolar orthorhombic (Pbca) Hf0.5Zr0.5O2 with (001) faces, 6 layers of cations thick, at its crystal's own lattice, bare, doped with 1 × (1 Sr for Hf and 1 O vacancy) in the cell", "series": ["A free film of Hf0.5Zr0.5O2, 6 layers of cations thick, with 4 in each, at its crystal's own lattice, doped with 1 × (1 Sr for Hf and 1 O vacancy) in the cell. What changes is the phase and its face.", "A free film of a compound in the phase antipolar orthorhombic (Pbca) with (001) faces, 6 layers of cations thick, at its crystal's own lattice, bare, doped with 1 × (1 Sr for the host's cation and 1 O vacancy) in the cell. What changes is the compound.", "A free film of antipolar orthorhombic (Pbca) Hf0.5Zr0.5O2 with (001) faces, 6 layers of cations thick, at its crystal's own lattice, bare, doped with 1 × (a dopant's neutral group) in the cell. What changes is the dopant."], "method": "Plane-wave PAW DFT in VASP 6.6.1, with static nuclei and a 600 eV cutoff, on a neutral periodic film of Zr12Hf11SrO47 with 14 Å of vacuum and a dipole correction. It was cut from the crystal's r²SCAN+rVV10 structure (indexed on a cell of 10.024, 5.238 and 5.063 Å at 90.0°, 90.0° and 90.0°), with a face of 5.238 × 10.024 Å at 90.0°. Hf and Zr fill alternate planes, which cross the film. Energies are on a 2×1 k-mesh that is shifted off Γ. Levels are on a 2×2 one with Γ, which can miss a band's edge, and so are HSE06's energies, as differences from r²SCAN+rVV10's. One-shot HSE06 is HSE06's energy and levels on r²SCAN+rVV10's orbitals, without self-consistency. There is no vibrational energy, substrate or electrode. The cell has 24 cation sites, 4 in each layer, so the dopants aren't dilute. At each depth the learned potential PET-MAD, with an electrostatic term of ours, searched their sites and surroundings, from the undoped film's r²SCAN+rVV10 structure. Both faces are grooved, as each outer plane has only half of its cations, in ridges. The layers here are equal groups of cations in order of height, so the top one is the ridge and half of the plane under it, and the second has the rest of that plane and half of the next. The middle has that one's other half, so a dopant there can lie as near a face as one in the second layer. Depths count from halfway up the ridge. The dopants stay in the named layers of cations, or for an anion beside them, and anything that only balances their charge may lie about a layer further. The middle is only 2 layers under a face's, so it isn't the bulk. It is both central layers, which dopants may share, so the sign of the vacuum's step there can depend on which the search took. A dopant may also take a Zr's place, and that Zr then takes a nearby Hf's in its layer. r²SCAN+rVV10 relaxed the lowest few, with every atom free and steps from PET-MAD, and the other functionals' values are single points on the lowest that keeps the phase, or failing that the lowest. For the solution energy the undoped film takes up 1 cation of rock-salt SrO and gives off 1 cation of monoclinic HfO2. By our own mark, a doped film keeps its phase if the bonds of the half of its cations that lie furthest from the dopants are, as vectors, within 0.16 Å of the undoped film's on average.", "known_errors": ["r²SCAN+rVV10's segregation energies, against 4 estimated from annealed surfaces (Y in ZrO2 and Al2O3, Ca in MgO and Mg in Al2O3): 143% off on average (our mark is 50%), and 3 are too large in size; 4 of 4 have the right sign. This missed our marks. Their trends across dopants, and the solution energies, are unchecked.", "The crystals' ionisation energies in HSE06, one-shot or self-consistent, against 9 from photoemission on oxides and GaN: 7% off on average (our mark is 10%), and 3 are too large in size; the changes between them are 71% off (mark 50%), and 24 of 27 go the right way. This missed our marks.", "A search with twice the effort, from another seed, found a lower form, by over 0.05 eV a cell, in 3 of 35 of the dopants' depths that keep their phase. The largest gain was 1.05 eV a cell, or 70% of their mean solution energy.", "In PBEsol, Quantum ESPRESSO's energies for each area differ from VASP's by 1.1% on average, in 82 of our bare films.", "On average over the 306 of our bare Hf0.5Zr0.5O2 films that had both, one-shot HSE06 differs from self-consistent HSE06 by 0.2% in the energy for each area, +0.05 eV (+0.6%) in the ionisation energy and +0.13 eV (+2.4%) in the gap.", "A dopant's own empty level may be further off. One-shot gaps are wider than self-consistent ones by 10% in TiO2, 32% in CeO2, and within 5% of them in our other compounds that had both.", "A doped film often has several nearly tied forms, and which is lowest can change the vacuum's step by 1 eV, or as much as its whole size."], "doubts": ["Some of these results are doubtful; see the notes after them."], "thickness_at_the_crystal's_density_nm": 1.52, "segregation_energy_eV_per_Sr": {"about": "The film's energy with the dopants there, over that with them in its middle.", "in the top layer": {"r²SCAN+rVV10": -2.14, "r²SCAN": -2.042, "PBEsol": -1.828, "LDA": -1.838, "one-shot HSE06": -1.965, "methods_agree_on_the_sign": "yes"}, "in the second layer": {"r²SCAN+rVV10": -0.699, "r²SCAN": -0.672, "PBEsol": -0.579, "LDA": -0.543, "one-shot HSE06": -0.657, "methods_agree_on_the_sign": "yes"}}, "about_the_edges": "Against the vacuum beside each face. The film's own edges are its last filled and first empty levels, wherever in the film they lie.", "the_undoped_film's_own_edges_eV": {"r²SCAN+rVV10": {"top": {"ionisation_energy": 7.1, "electron_affinity": 3.23}, "bottom": {"ionisation_energy": 7.1, "electron_affinity": 3.23}, "gap": 3.87}, "one-shot HSE06": {"top": {"ionisation_energy": 7.85, "electron_affinity": 2.8}, "bottom": {"ionisation_energy": 7.85, "electron_affinity": 2.8}, "gap": 5.05}}, "about_the_sites": "Coordinations are Hoppe's effective ones, with their weighted bond lengths, and charges are Bader's. A vacancy's place is the undoped film's O site that is left over when the others are paired with the doped film's anions. Those often move so that two or more sites share the vacancy, and another of them, a few Å away, could then as well have been given.", "with_the_dopants": {"in the top layer": {"search": "PET-MAD relaxed 572 starts, of which 1 left the phase, and r²SCAN+rVV10 relaxed 3. The others ended +0.09 and +0.09 eV from this one.", "r²SCAN+rVV10_change_in_the_bonds_far_from_them_A": 0.0, "that_change_in_each_layer_from_the_top_A": [0.43, 0.09, 0.02, 0.01, 0.0, 0.0], "solution_energy_eV_per_Sr": {"r²SCAN+rVV10": -1.653, "r²SCAN": -1.626, "PBEsol": -1.513, "LDA": -1.555, "one-shot HSE06": -1.644, "methods_agree_on_the_sign": "yes"}, "change_from_the_undoped_film_in_the_top's_vacuum_over_the_bottom's_eV": {"r²SCAN+rVV10": -1.53, "r²SCAN": -1.53, "PBEsol": -1.46, "LDA": -1.47}, "the_film's_own_edges_eV": {"r²SCAN+rVV10": {"top": {"ionisation_energy": 5.51, "electron_affinity": 1.78}, "bottom": {"ionisation_energy": 7.05, "electron_affinity": 3.31}, "gap": 3.74}, "one-shot HSE06": {"top": {"ionisation_energy": 6.29, "electron_affinity": 1.36}, "bottom": {"ionisation_energy": 7.82, "electron_affinity": 2.9}, "gap": 4.93}}, "r²SCAN+rVV10_sites": [{"what": "Sr", "depth_under_the_top_layer_A": -1.52, "coordination": 4.8, "bond_A": 2.477, "bader_charge_e": 1.64}, {"what": "O vacancy", "depth_under_the_top_layer_A": -2.0, "distances_to_those_before_A": [2.08]}]}, "in the second layer": {"search": "PET-MAD relaxed 573 starts, of which 1 left the phase, and r²SCAN+rVV10 relaxed 4. Of PET-MAD's starts, 1 came from the forms that like dopants or hosts take. The others ended +0.08, +0.09 and +0.13 eV from this one.", "r²SCAN+rVV10_change_in_the_bonds_far_from_them_A": 0.01, "that_change_in_each_layer_from_the_top_A": [0.59, 0.28, 0.06, 0.03, 0.01, 0.01], "solution_energy_eV_per_Sr": {"r²SCAN+rVV10": -0.211, "r²SCAN": -0.255, "PBEsol": -0.264, "LDA": -0.259, "one-shot HSE06": -0.335, "methods_agree_on_the_sign": "yes"}, "change_from_the_undoped_film_in_the_top's_vacuum_over_the_bottom's_eV": {"r²SCAN+rVV10": -0.61, "r²SCAN": -0.61, "PBEsol": -0.56, "LDA": -0.56}, "the_film's_own_edges_eV": {"r²SCAN+rVV10": {"top": {"ionisation_energy": 6.49, "electron_affinity": 2.65}, "bottom": {"ionisation_energy": 7.1, "electron_affinity": 3.27}, "gap": 3.83}, "one-shot HSE06": {"top": {"ionisation_energy": 7.24, "electron_affinity": 2.21}, "bottom": {"ionisation_energy": 7.86, "electron_affinity": 2.83}, "gap": 5.03}}, "r²SCAN+rVV10_sites": [{"what": "Sr", "depth_under_the_top_layer_A": 0.61, "coordination": 6.0, "bond_A": 2.479, "bader_charge_e": 1.6}, {"what": "O vacancy", "depth_under_the_top_layer_A": -0.24, "distances_to_those_before_A": [1.68]}]}, "in the middle": {"search": "PET-MAD relaxed 715 starts, of which 32 left the phase, and r²SCAN+rVV10 relaxed 3. The others ended +0.04 and +0.10 eV from this one.", "r²SCAN+rVV10_change_in_the_bonds_far_from_them_A": 0.06, "that_change_in_each_layer_from_the_top_A": [0.01, 0.02, 0.15, 0.44, 0.31, 0.28], "solution_energy_eV_per_Sr": {"r²SCAN+rVV10": 0.488, "r²SCAN": 0.416, "PBEsol": 0.315, "LDA": 0.283, "one-shot HSE06": 0.321, "methods_agree_on_the_sign": "yes"}, "change_from_the_undoped_film_in_the_top's_vacuum_over_the_bottom's_eV": {"r²SCAN+rVV10": 0.84, "r²SCAN": 0.85, "PBEsol": 0.79, "LDA": 0.78}, "the_film's_own_edges_eV": {"r²SCAN+rVV10": {"top": {"ionisation_energy": 7.09, "electron_affinity": 3.48}, "bottom": {"ionisation_energy": 6.24, "electron_affinity": 2.63}, "gap": 3.61}, "one-shot HSE06": {"top": {"ionisation_energy": 7.84, "electron_affinity": 3.02}, "bottom": {"ionisation_energy": 6.99, "electron_affinity": 2.17}, "gap": 4.82}}, "r²SCAN+rVV10_sites": [{"what": "Sr", "depth_under_the_top_layer_A": 8.83, "coordination": 7.8, "bond_A": 2.54, "bader_charge_e": 1.61}, {"what": "O vacancy", "depth_under_the_top_layer_A": 9.26, "distances_to_those_before_A": [1.73]}]}}, "r²SCAN+rVV10_structure_with_the_dopants_in_the_top_layer": {"cell_A": [[5.238, 0.0, 0.0], [0.0, 10.024, 0.0], [0.0, 0.0, 30.7]], "fractional_positions": {"O": "0.8758 0.7445 0.7726; 0.7082 0.4940 0.7016; 0.2307 0.0185 0.7008; 0.2058 0.4886 0.7000; 0.7298 0.0255 0.6993; 0.2211 0.7470 0.6892; 0.7212 0.7526 0.6833; 0.6232 0.2896 0.6403; 0.1285 0.2121 0.6380; 0.7709 0.5259 0.6184; 0.2735 0.9771 0.6175; 0.2458 0.4784 0.6174; 0.7518 0.0230 0.6165; 0.3824 0.7087 0.5999; 0.8878 0.7909 0.5955; 0.8865 0.2904 0.5575; 0.3843 0.2087 0.5558; 0.7492 0.5238 0.5361; 0.2507 0.9777 0.5352; 0.2728 0.4782 0.5352; 0.7730 0.0241 0.5343; 0.1400 0.7095 0.5144; 0.6353 0.7885 0.5131; 0.6344 0.2891 0.4753; 0.1375 0.2087 0.4737; 0.7740 0.5238 0.4537; 0.2729 0.9768 0.4528; 0.2504 0.4778 0.4528; 0.7502 0.0231 0.4519; 0.3837 0.7081 0.4313; 0.8862 0.7893 0.4304; 0.8896 0.2924 0.3926; 0.3889 0.2039 0.3911; 0.7449 0.5254 0.3718; 0.2452 0.9746 0.3709; 0.2711 0.4770 0.3706; 0.7721 0.0227 0.3696; 0.1216 0.7068 0.3471; 0.6190 0.7900 0.3458; 0.2019 0.2438 0.3080; 0.7022 0.2530 0.3078; 0.7164 0.5142 0.2889; 0.2148 0.9882 0.2882; 0.2378 0.4986 0.2858; 0.7339 0.0022 0.2851; 0.7980 0.2921 0.2277; 0.2933 0.2053 0.2274", "Sr": "0.4975 0.8782 0.7452", "Zr": "0.9511 0.6383 0.7234; 0.9825 0.9139 0.6643; 0.9670 0.3861 0.6571; 0.5427 0.3823 0.5771; 0.5495 0.8769 0.5759; 0.9780 0.3842 0.4949; 0.9781 0.8846 0.4932; 0.5461 0.3751 0.4127; 0.5440 0.8820 0.4108; 0.9700 0.8884 0.3288; 0.9718 0.4110 0.3262; 0.4818 0.3454 0.2578", "Hf": "0.4640 0.6007 0.6612; 0.4741 0.1078 0.6577; 0.0459 0.1143 0.5767; 0.0446 0.6195 0.5755; 0.4769 0.1116 0.4947; 0.4775 0.6119 0.4930; 0.0466 0.1190 0.4123; 0.0445 0.6142 0.4111; 0.4699 0.6077 0.3300; 0.4723 0.0898 0.3266; 0.9818 0.1518 0.2605"}}, "notes_on_the_results": {"doubts": ["With the dopants in the second layer, the O vacancy has ended at or partly at the top face, so the values there include its own segregation."]}, "run_times": ["a crystal's r²SCAN+rVV10 relaxation in VASP, with steps from PET-MAD, 2 runs (12 to 24 atoms): 473 to 538 s each on 16 vCPUs (AMD EPYC).", "a search of the faces with the learned potential PET-MAD, 6 runs (72 atoms): 213 to 472 s each on 16 vCPUs (AMD EPYC, Intel Xeon).", "a film's r²SCAN+rVV10 relaxation in VASP, with steps from PET-MAD, 16 runs (71 to 72 atoms): 651 to 2,971 s each on 16 vCPUs (AMD EPYC, Intel Xeon).", "relaxations with the learned potential PET-MAD, 4 runs (72 atoms): 51 to 101 s each on 8 vCPUs (AMD EPYC, Intel Xeon).", "a search of the dopants' sites with the learned potential PET-MAD, 12 runs (71 atoms): 150 to 325 s each on 32 vCPUs (AMD EPYC, Intel Xeon).", "a film's single points in VASP, in r²SCAN+rVV10, r²SCAN, PBEsol and the LDA, with Bader's charges by critic2, 4 runs (71 to 72 atoms): 1,581 to 2,095 s each on 16 vCPUs (AMD EPYC).", "a film's one-shot HSE06 single point in VASP, after one in r²SCAN+rVV10, 4 runs (71 to 72 atoms): 1,379 to 1,872 s each on 32 vCPUs (AMD EPYC).", "a crystal's single points in VASP, in r²SCAN+rVV10, r²SCAN, PBEsol and the LDA, with Bader's charges by critic2, 2 runs (2 to 24 atoms): 99 to 455 s each on 8 vCPUs (AMD EPYC).", "a crystal's one-shot HSE06 single point in VASP, after one in r²SCAN+rVV10 (24 atoms): 337 s on 16 vCPUs (AMD EPYC).", "a crystal's r²SCAN+rVV10 relaxation in VASP, with steps from PET-MAD (2 atoms): 77 s on 8 vCPUs (AMD EPYC).", "a crystal's one-shot HSE06 single point in VASP, after one in r²SCAN+rVV10, 2 runs (2 to 12 atoms): 41 to 135 s each on 8 vCPUs (AMD EPYC).", "a crystal's single points in VASP, in r²SCAN+rVV10, r²SCAN, PBEsol and the LDA, with Bader's charges by critic2 (12 atoms): 176 s on 16 vCPUs (AMD EPYC).", "a search of the dopants' sites with the learned potential PET-MAD (71 atoms): 111 s on 8 vCPUs (Intel Xeon)."]}